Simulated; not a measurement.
{"formula": "ScVAl", "space_group": "Imma", "property": "magnetocrystalline anisotropy and orbital moments", "method": {"name": "r²SCAN with spin–orbit coupling, in the projected form, by second variation, summed by tetrahedra, without the spins' canting", "program": "dft", "known_error": "On 20 ferromagnetic metals in our tests, given their measured structures and orders, it had the measured easy direction for 16 and the anisotropy constant within a factor of two for 10, but another order can reverse its sign. r²SCAN has no unique form for spins that can tilt. On 60 random magnets with small cells, in the DFT code but with smearing, older PAW data and coarser k-meshes, the spin–orbit part in its multicollinear form, which we trust less, differed from the projected form's by a median of 21%, and had the other sign for 6."}, "notes": ["The anisotropy is for 0 K, and includes the dipolar energy. We haven't tested the orbital moments against measurements.", "The remaining notes are on the crystal's structure and ground state.", "r²SCAN's large moments on V made several metals' volumes over 5% too large in our tests."], "caution": "The crystal's structure or ground state is in some doubt; see the notes after the results.", "structure": {"cell": {"a": 5.2, "b": 5.421, "c": 7.726}, "sites": [["Sc", "4e", 0, 0.25, 0.617], ["V", "4c", 0.25, 0.25, 0.25], ["Al", "4a", 0, 0, 0]], "relaxed_in": "r²SCAN", "starting_structure": "a calculated one from the Alexandria database"}, "values": {"anisotropy_constant_MJ_per_m3": 0.061, "anisotropy_energy_meV_per_magnetic_atom": 0.021, "easy_axis": "c", "hard_axis": "a", "direction_is_clear_of_the_k_point_error": true, "orbital_moments_μB": {"spins along c": {"V": -0.023}, "spins along b": {"V": -0.021}}}, "ground_state": {"method": "r²SCAN", "program": "dft", "energy_above_hull_meV_per_atom": 20, "magnetic_order": "antiferromagnetic"}, "notes_on_the_results": {"notes": ["In the calculated order, spins are opposed in all of the V–V pairs at 2.60 Å. The real crystal's pattern can be another.", "Spin–orbit coupling is added to the collinear state by second variation. In r²SCAN the spin moments within atomic spheres are V ±2.02 μB.", "The easiest direction is c. Spins along b cost 0.0208 meV per magnetic atom more, and along a, the hardest, 0.0579. The barrier between the first two is K = 0.061 MJ/m³, to within about 0.002 from the k-points and how they are summed.", "In meV per magnetic atom, the energy along b less that along c is made of +0.0188 from spin–orbit coupling in second variation with smearing, +0.0013 from removing the smearing and +0.0007 from the dipolar fields between the atoms (without a sample's shape). Half the change in each element's spin–orbit energy is Sc −0.0007, V +0.0187, Al +0.0009. That splits what two elements cause together equally between them, and would add up to the first part if second order were exact.", "Orbital moments are means over a site's atoms, projected on orthogonalised (Löwdin) atomic orbitals, in second variation, and positive where parallel to the atom's spin.", "The dipolar part is summed over the spin density of the run without spin–orbit coupling. It leaves out each atom's field on itself, taking an atom to be all the points that lie nearest to it. With touching spheres as the atoms, it would be −0.0015 meV per magnetic atom, in place of +0.0007.", "In its projected form, r²SCAN sees the spin density only along the direction that is being tested, so a tilt of the spins away from that direction has no exchange field. Symmetry lets the spins cant when they lie along some of these directions. The projected form leaves out the energy of that canting, which can exceed the whole anisotropy, and reverse its sign.", "The finest k-mesh has 1,960 points. The directions' energies are summed on it by tetrahedra, which have no smearing but converge more slowly with the k-mesh. The density, the spin and orbital moments and the elements' shares have a Gaussian smearing of 0.1 eV. The PAW data and the cutoff, of 429 eV, are the defaults of the DFT code.", "The remaining notes are on the crystal's structure and ground state.", "Only some starts reach its moments, and DFT often gives such a metal moments that the real one lacks, so this one's may not be real."]}, "run_times": {"this_property": ["r²SCAN single point (12 atoms, 245 k-points, spin-polarised): 31 s on 4 vCPUs (Intel Xeon).", "NumPy and SciPy, dipolar sum over the spin density: 8 s on 4 vCPUs (Intel Xeon).", "r²SCAN single point with force-theorem magnetic anisotropy, continued from the converged state (12 atoms, 245 k-points, 1,960-point k-mesh for the non-self-consistent bands, spin-polarised): 6.5 min on 4 vCPUs (Intel Xeon).", "Together these used 29 vCPU-minutes."]}}